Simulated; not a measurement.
{"title": "On bare α-Al₂O₃(0001), BF₃ hands one F to one Al atom, while the rest of it bonds to an O atom", "sort": "barrier of a ligand's transfer to an oxide", "process": "A model of a step in thermal atomic layer etching. Materials and reagents are varied systematically, so this pair needn't be a known or workable etch.", "equation": "O* + BF₃ → O–BF₂* + F*", "notation": "A star marks what is bound to the surface. Each gas is the one written molecule, though some would condense or form dimers, as those of Al and Ga do strongly.", "surface": "bare α-Al₂O₃(0001). The reacting atom is one of the top Al atoms, chosen for its low coordination. It starts with 3 O as neighbours. Only paths that hand the ligand to that atom were searched.", "series": [{"series": "On oxides, BF₃ hands one F to a metal atom, while the rest of it bonds to an O atom", "what_changes": "the surface", "here": "bare α-Al₂O₃(0001)"}, {"series": "On bare α-Al₂O₃(0001), a reagent hands one F to one Al atom, while the rest of it bonds to an O atom", "what_changes": "the reagent", "here": "BF₃"}], "method": {"slab": "The slab was cut from the bulk crystal, with 4 Al–O₃–Al layers, of which the lowest is held. Its back is bare and relaxed. For this record DFT relaxed all but the 35 held atoms of the slab's 140 (Al₅₆O₈₄), in a periodic cell of 12.58 by 12.58 Å at 120° (1.37 nm²) that is 22.5 Å high.", "dft": "Plane-wave PAW DFT, with a cutoff of 570 eV (around which the plane waves fade out), the Γ point alone, Gaussian smearing of 0.02 eV and a dipole correction. Each gas is one molecule in a box, at the same cutoff. Structures were converged on r²SCAN+rVV10's own forces, to 0.03 eV/Å unless a doubt says otherwise, by our optimiser, in which a learned potential only chooses the next point. Each energy is then a single point with a search for lower electronic states, magnetic ones included. The values in HSE06-D3(BJ), rev-vdW-DF2, RPBE and ωB97M-V are such single points on r²SCAN+rVV10's structures, and not those methods' own minima or saddles. RPBE has no dispersion term, so can put a state that dispersion binds, as it does a large adsorbed molecule, far too high.", "search": "Paths were searched with the potential PET-MAD (PET-MAD-S 1.6, learned from r²SCAN without spin), with D3(BJ) added. From 24 choices of reacting atoms it relaxed 192 poses with the bonds half made, tried to climb from 9 of them to saddles, and drove the bonds from 20 other starts, and found 29 paths, repeats included. The choices were of these sorts: B goes to a bridging O of the same Al atom; B goes to a bridging O that isn't bonded to that Al atom. 4 of the lowest paths were then tried in DFT. The record gives one that runs downhill from the gas if there is one, and otherwise the lowest, preferring those without side reactions. Each saddle has a negative curvature in DFT, and was followed down on both sides. A lower path, or another reaction altogether, may exist. The chosen path began with the reagent's centre already on the anion, so DFT also sought the way there, by drawing that bond apart.", "zero_point_terms": "They are harmonic, from the vibrations of 10 atoms at and around the reacting bonds, with all the others held.", "warnings": "The optimiser's points go through the program's interface for dynamics, which can warn of a trajectory's energy whenever the search jumps to an unrelated structure. A real change of electronic state at a given structure shows against its single point, and is then listed as a doubt."}, "known_errors": ["This sort of step hasn't been checked against measurements on surfaces.", "A search with twice the effort and another seed led DFT to a highest saddle or a product over 0.1 eV lower in 8 of 28 repeated cases (by up to 1.19 eV), and to another sort of outcome in 3. On bare oxides alone, it found a lower one in 4 of 7. A finer k-mesh changed 14 cases' energies by 0.003 eV on average (0.4% of their mean size), and by at most 0.01.", "Molecules and crystals passed our check of the changes between like cases, against measured or tabulated enthalpies, which include the vibrations that these energies lack. r²SCAN+rVV10's mean errors, with their shares of the enthalpies' mean size, were 0.17 eV (5%) for 19 sublimations of halides, 0.10 eV (9%) for 13 gaseous dimers and adducts, 0.31 eV (33%) for 9 gas reactions that each exchange two to four F for Cl (half of it from InF₃ alone) and 0.33 eV (35%) for 4 reactions that form gaseous acetylacetonates. In the first two groups its values mostly lie above the enthalpies. On r²SCAN+rVV10's structures the four shares were 4, 8, 50 and 52% in HSE06-D3(BJ); 11, 10, 39 and 46% in rev-vdW-DF2; 43, 42, 41 and 53% in RPBE; 4, 5, 35 and 24% in ωB97M-V.", "Energies are electronic ones, extrapolated to no smearing, with no zero-point, thermal or entropy terms and no spin–orbit coupling. They hold for this slab and coverage, and the slab's size wasn't varied for this case.", "Products in which the halogen has also taken the site of one of the surface's O weren't sought, so the series leave out the few that turned up. "], "doubts": ["Some of these results are doubtful; see the notes after them."], "reacting_bonds": {"site_and_mechanism": "B goes to a bridging O of the same Al atom", "bonds_to_form": ["F142–Al139", "B141–O126"], "bonds_to_break": ["B141–F142"], "bonds_free_to_break_or_stay": ["O126–Al139"]}, "outcome": "One saddle was found on the path.", "values": [{"quantity": "barrier", "definition": "The energy of the saddle less that of the path's start.", "eV": {"r²SCAN+rVV10": 0.06, "HSE06-D3(BJ)": 0.07, "rev-vdW-DF2": 0.03, "RPBE": -0.04, "ωB97M-V": 0.05}, "agreement": "The slab's 4 methods with dispersion span 0.04 eV. RPBE, without dispersion, has the opposite sign to r²SCAN+rVV10.", "zero_point_term_to_add_eV": {"r²SCAN+rVV10": -0.01}}, {"quantity": "saddle's energy from the gas", "definition": "The energy of the saddle less that of the reactants apart. It's negative where the saddle lies below the gas's level.", "eV": {"r²SCAN+rVV10": -1.73, "HSE06-D3(BJ)": -1.55, "rev-vdW-DF2": -1.52, "RPBE": -0.87, "ωB97M-V": -1.69}, "agreement": "The slab's 4 methods with dispersion agree on the sign, and span 0.21 eV, or 12% of r²SCAN+rVV10's value. RPBE, without dispersion, has the same sign as r²SCAN+rVV10.", "zero_point_term_to_add_eV": {"r²SCAN+rVV10": 0.01}}, {"quantity": "reverse barrier", "definition": "The energy of the saddle less that of the path's end.", "eV": {"r²SCAN+rVV10": 0.82, "HSE06-D3(BJ)": 0.8, "rev-vdW-DF2": 0.85, "RPBE": 0.84, "ωB97M-V": 0.83}, "agreement": "The slab's 4 methods with dispersion span 0.05 eV, or 6% of r²SCAN+rVV10's value.", "zero_point_term_to_add_eV": {"r²SCAN+rVV10": 0.01}}, {"quantity": "largest rise", "definition": "Each method's own largest rise from one state to a later one, between the reactants and the products, among the states that it calculated. In r²SCAN+rVV10 it's from the path's start to the saddle.", "eV": {"r²SCAN+rVV10": 0.06, "HSE06-D3(BJ)": 0.07, "rev-vdW-DF2": 0.03, "RPBE": 0.0, "ωB97M-V": 0.05}, "agreement": "The slab's 4 methods with dispersion span 0.04 eV.", "zero_point_term_to_add_eV": {"r²SCAN+rVV10": -0.01}}, {"quantity": "adsorption energy", "definition": "The energy of the path's start less that of the reactants apart. It's negative where the gas binds. That state is a chemically bound adduct, with B141–O126 formed. Only places near the reacting sites were searched.", "eV": {"r²SCAN+rVV10": -1.79, "HSE06-D3(BJ)": -1.63, "rev-vdW-DF2": -1.55, "RPBE": -0.84, "ωB97M-V": -1.74}, "agreement": "The slab's 4 methods with dispersion agree on the sign, and span 0.24 eV, or 13% of r²SCAN+rVV10's value. RPBE, without dispersion, has the same sign as r²SCAN+rVV10.", "zero_point_term_to_add_eV": {"r²SCAN+rVV10": 0.03}}, {"quantity": "reaction energy, with much of a further step", "definition": "The energy of the path's end less that of the reactants apart. It's negative where the step releases energy. The product is the minimum in which this path ends, and may not be the lowest.", "eV": {"r²SCAN+rVV10": -2.55, "HSE06-D3(BJ)": -2.36, "rev-vdW-DF2": -2.37, "RPBE": -1.72, "ωB97M-V": -2.51}, "agreement": "The slab's 4 methods with dispersion agree on the sign, and span 0.19 eV, or 7% of r²SCAN+rVV10's value. RPBE, without dispersion, has the same sign as r²SCAN+rVV10.", "zero_point_term_to_add_eV": {"r²SCAN+rVV10": 0.0}}], "rate_constants": {"about": "log₁₀ of rates in s⁻¹ over one saddle at one site, by harmonic transition-state theory. Each takes its method's energies, and r²SCAN+rVV10's quantum vibrations of the atoms that the zero-point terms cover, with those under 50 cm⁻¹ raised to that. The spread is that of the methods with dispersion. It isn't the whole error, since tunnelling, other paths, anharmonic motion and the other atoms' entropy are left out. None is given where a barrier is too low for the theory, or from a molecule that the method binds by under 3kT. They haven't been checked against measurements, and aren't rates of growth or etching.", "tables": [{"of": "From the path's start over the saddle. The molecule can desorb instead, so this doesn't rank gases by how readily they react.", "rates": [{"celsius": 150, "log10_per_second": {"r²SCAN+rVV10": null, "HSE06-D3(BJ)": 11.9, "rev-vdW-DF2": null, "RPBE": null, "ωB97M-V": null}}, {"celsius": 250, "log10_per_second": {"r²SCAN+rVV10": null, "HSE06-D3(BJ)": 12.1, "rev-vdW-DF2": null, "RPBE": null, "ωB97M-V": null}}]}, {"of": "Backwards from the path's end over the saddle.", "rates": [{"celsius": 150, "log10_per_second": {"r²SCAN+rVV10": 3.1, "HSE06-D3(BJ)": 3.4, "rev-vdW-DF2": 2.7, "RPBE": 2.9, "ωB97M-V": 3.1}, "spread_in_decades": 0.7}, {"celsius": 250, "log10_per_second": {"r²SCAN+rVV10": 5.1, "HSE06-D3(BJ)": 5.2, "rev-vdW-DF2": 4.7, "RPBE": 4.9, "ωB97M-V": 5.0}, "spread_in_decades": 0.5}, {"celsius": 350, "log10_per_second": {"r²SCAN+rVV10": 6.4, "HSE06-D3(BJ)": 6.5, "rev-vdW-DF2": 6.1, "RPBE": 6.2, "ωB97M-V": 6.3}, "spread_in_decades": 0.4}]}]}, "notes": ["The bond B141–O126 is already made at the path's start, so the reagent is chemically bound there. Any barrier on the way into that adduct is unknown."], "states": {"about": "All of these are r²SCAN+rVV10's, unless a key names another method. An atom's number is its place in the cell, and a bonded neighbour is any atom within about 1.3 times the sum of the covalent radii, which at a saddle can be a mere contact. Energies count from the surface before the step, with any arriving gas far away. An imaginary wavenumber is from DFT's curvature along a direction that the optimiser's model gave, so its size is a lower limit. Stiff vibrations are the harmonic ones above 1300 cm⁻¹, of the atoms around the reacting bonds alone. A slab's gap and edges are those of the whole thin slab at its k-points, surface states and underside included, so they aren't the material's own. Where a molecule has no bound empty level, its LUMO is a state of its box. The dipole is the whole cell's, and is positive where its positive end is on top. A bond is called parted once it's over a fifth longer than at first, so its atoms can still be bonded neighbours.", "in_order": [{"state": "the surface before the step", "is": "a minimum", "lengths_Å": {"O126–Al139": 1.69}, "bonded_neighbours_Å": {"O126": "Al139 1.69, Al112 1.80, Al105 1.89", "Al139": "O118 1.69, O130 1.69, O126 1.69"}, "bader_charges_e": {"O126": -1.71, "Al139": 2.55}, "gap_eV": {"r²SCAN+rVV10": 5.37, "HSE06-D3(BJ)": 6.18}, "band_edges_from_the_vacuum_eV": {"r²SCAN+rVV10": {"highest_filled": -6.65, "lowest_empty": -1.28}, "HSE06-D3(BJ)": {"highest_filled": -7.37, "lowest_empty": -1.19}}, "dipole_e_Å": 0.01}, {"state": "the arriving gas", "is": "a molecule of BF₃", "lengths_Å": {"B141–F142": 1.31}, "stiff_vibrations_per_cm": [1461, 1462], "bonded_neighbours_Å": {"B141": "F143 1.31, F142 1.31, F144 1.31", "F142": "B141 1.31"}, "bader_charges_e": {"B141": 2.51, "F142": -0.83}, "homo_lumo_gap_eV": {"r²SCAN+rVV10": 10.21, "HSE06-D3(BJ)": 11.24}}, {"state": "the path's start", "is": "a minimum", "energy_eV": -1.79, "lengths_Å": {"F142–Al139": 1.76, "B141–O126": 1.49, "B141–F142": 1.63, "O126–Al139": 1.83}, "stiff_vibrations_per_cm": [1305], "bonded_neighbours_Å": {"O126": "B141 1.49, Al139 1.83, Al112 1.92, Al105 2.19", "Al139": "O130 1.69, O118 1.69, O126 1.83, F142 1.76", "B141": "F144 1.34, F143 1.34, F142 1.63, O126 1.49", "F142": "B141 1.63, Al139 1.76"}, "bader_charges_e": {"O126": -1.71, "Al139": 2.59, "B141": 2.49, "F142": -0.86, "sum over the atoms from the gas": -0.09}, "gap_eV": {"r²SCAN+rVV10": 5.39, "HSE06-D3(BJ)": 6.23}, "dipole_e_Å": -0.35}, {"state": "the saddle", "is": "a saddle", "energy_eV": -1.73, "lengths_Å": {"F142–Al139": 1.68, "B141–O126": 1.42, "B141–F142": 2.16, "O126–Al139": 1.88}, "angles_deg": {"B141–F142–Al139": 81, "O126–Al139–F142": 90, "F142–B141–O126": 88, "Al139–O126–B141": 99}, "imaginary_wavenumber_per_cm": 58, "stiff_vibrations_per_cm": [1392], "bonded_neighbours_Å": {"O126": "B141 1.42, Al139 1.88, Al112 1.97, Al105 2.27", "Al139": "F142 1.68, O130 1.70, O118 1.71, O126 1.88", "B141": "F144 1.32, F143 1.32, O126 1.42", "F142": "Al139 1.68"}, "bader_charges_e": {"O126": -1.72, "Al139": 2.59, "B141": 2.48, "F142": -0.86, "sum over the atoms from the gas": -0.09}, "gap_eV": {"r²SCAN+rVV10": 5.29, "HSE06-D3(BJ)": 6.17}, "dipole_e_Å": -0.47, "other_bonds_since_the_reactants": "Al105–O126 parted"}, {"state": "the path's end", "is": "a minimum", "energy_eV": -2.55, "lengths_Å": {"F142–Al139": 1.65, "B141–O126": 1.45, "B141–F142": 3.26, "O126–Al139": 1.92}, "bonded_neighbours_Å": {"O126": "B141 1.45, Al139 1.92, Al112 1.98, Al105 2.27", "Al139": "F142 1.65, O130 1.74, O118 1.74, O126 1.92", "B141": "F144 1.34, F143 1.66, O126 1.45, O119 1.50", "F142": "Al139 1.65"}, "bader_charges_e": {"O126": -1.7, "Al139": 2.59, "B141": 2.47, "F142": -0.89, "sum over the atoms from the gas": -0.14}, "gap_eV": {"r²SCAN+rVV10": 5.12, "HSE06-D3(BJ)": 6.01}, "dipole_e_Å": -0.6, "other_bonds_since_the_reactants": "O119–B141 and Al140–F143 formed, and Al105–O126 parted"}]}, "structures": {"about": "Positions in Å of the reacting groups and the atoms that hold them, with the vacuum along +z. The minima and saddles are r²SCAN+rVV10's. The slab is periodic in its plane, so two bonded atoms may be printed a cell apart.", "the path's start": "Al105 9.93 6.78 11.40; Al112 7.17 6.21 11.76; O118 10.53 3.56 12.59; O119 9.63 8.21 12.57; O126 8.67 5.78 12.88; O130 7.68 3.06 12.60; Al139 8.99 3.99 13.14; Al140 8.07 8.84 12.75; B141 8.70 6.06 14.35; F142 8.91 4.51 14.82; F143 7.53 6.45 14.88; F144 9.78 6.69 14.84", "the saddle": "Al105 9.95 6.78 11.36; Al112 7.17 6.20 11.77; O118 10.50 3.57 12.58; O119 9.63 8.20 12.59; O126 8.68 5.75 12.94; O130 7.69 3.07 12.58; Al139 8.98 3.93 13.28; Al140 8.06 8.85 12.66; B141 8.82 6.26 14.26; F142 8.88 4.21 14.94; F143 7.74 6.70 14.89; F144 9.98 6.51 14.82", "the path's end": "Al105 9.95 6.72 11.19; Al112 7.19 6.24 11.75; O118 10.48 3.62 12.57; O119 9.56 8.11 12.70; O126 8.74 5.93 12.94; O130 7.74 3.16 12.60; Al139 9.00 4.08 13.37; Al140 7.93 8.85 13.11; B141 9.35 7.01 13.69; F142 9.01 4.06 15.03; F143 8.25 7.89 14.57; F144 10.24 6.77 14.66"}, "notes_on_the_results": {"doubts": ["In the path's start a ligand has all but passed to the reacting atom, so the adsorption energy includes most of its transfer.", "At the path's end B141–F143 is 1.66 Å long, against 1.31 in the gas. So a second ligand has largely left, and that state's energy includes much of a further step.", "The scan of the way into the adduct rose to about the highest given state's energy or above, and the way in from beyond its end wasn't calculated. So a higher saddle further out isn't ruled out."]}, "run_times": ["search for a molecule's low forms with the learned potential OrbMol-v2 (4 atoms): 14 s on 8 vCPUs (AMD EPYC).", "search for the step's paths with the learned potential PET-MAD and D3(BJ) (144 atoms): 2,834 s on 16 vCPUs (Intel Xeon).", "r²SCAN+rVV10 relaxation, with the learned potential PET-MAD choosing the steps, 6 runs (140 to 144 atoms): 50 to 147 s each on 16 vCPUs (AMD EPYC, Intel Xeon).", "r²SCAN+rVV10 single point, with a search for lower electronic states, 9 runs (140 to 144 atoms): 54 to 207 s each on 16 vCPUs (AMD EPYC, AMD EPYC 9755, Intel Xeon, Intel Xeon 6975P-C, Intel Xeon Platinum 8488C).", "r²SCAN+rVV10 relaxation of a molecule in the DFT code, with the learned potential PET-MAD choosing the steps (4 atoms): 31 s on 8 vCPUs (AMD EPYC).", "r²SCAN+rVV10 single point of a molecule in the DFT code, with a search for lower electronic states (4 atoms): 25 s on 8 vCPUs (AMD EPYC).", "r²SCAN+rVV10 search for saddles and their ends in the DFT code, with the learned potential PET-MAD choosing the steps, 2 runs (144 atoms): 635 to 870 s each on 16 vCPUs (AMD EPYC, Intel Xeon).", "search for the lowest product with the learned potential PET-MAD and D3(BJ) (144 atoms): 374 s on 16 vCPUs (Intel Xeon).", "rev-vdW-DF2 single point of a molecule in the DFT code, with a search for lower electronic states (4 atoms): 20 s on 8 vCPUs (AMD EPYC).", "RPBE single point of a molecule in the DFT code, with a search for lower electronic states (4 atoms): 12 s on 8 vCPUs (AMD EPYC).", "HSE06-D3(BJ) single point of a molecule in the DFT code, with a search for lower electronic states (4 atoms): 18 s on 8 vCPUs (AMD EPYC).", "ωB97M-V single point of a molecule in the DFT code, with a search for lower electronic states (4 atoms): 55 s on 8 vCPUs (AMD EPYC).", "rev-vdW-DF2 single point, with a search for lower electronic states (140 atoms): 47 s on 16 vCPUs (Intel Xeon).", "RPBE single point, with a search for lower electronic states (140 atoms): 20 s on 16 vCPUs (AMD EPYC).", "HSE06-D3(BJ) single point, with a search for lower electronic states (140 atoms): 12 s on one H200.", "ωB97M-V single point, with a search for lower electronic states (140 atoms): 18 s on one H200.", "rev-vdW-DF2 single points on 3 structures in the DFT code, with a search for lower electronic states (144 atoms): 178 s on 16 vCPUs (Intel Xeon).", "RPBE single points on 3 structures in the DFT code, with a search for lower electronic states (144 atoms): 121 s on 16 vCPUs (Intel Xeon 6975P-C).", "HSE06-D3(BJ) single points on 3 structures in the DFT code, with a search for lower electronic states (144 atoms): 38 s on one H100.", "ωB97M-V single points on 3 structures in the DFT code, with a search for lower electronic states (144 atoms): 60 s on one H100.", "r²SCAN+rVV10 force constants by finite differences in the DFT code, 4 runs (140 to 144 atoms): 233 to 966 s each on 16 vCPUs (AMD EPYC, AMD EPYC 9755, Intel Xeon Platinum 8488C).", "r²SCAN+rVV10 force constants by finite differences in the DFT code (4 atoms): 104 s on 8 vCPUs (AMD EPYC)."]}